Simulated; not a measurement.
{"formula": "Ca6Al7", "space_group": "R-3m", "property": "optical response and colour of a metal", "method": {"name": "r²SCAN", "program": "dft", "known_error": "In our tests on 21 metals, its reflectance near 633 nm missed the measured one by 4 percentage points in the median, but by 19 to 28 in copper, TiN and AuAl₂, and in an earlier test by 38 in VN."}, "notes": ["The spectrum is that of independent particles, without local fields or spin–orbit coupling. The free electrons' damping isn't calculated, but taken as 0.1 eV. The transitions between bands are smeared by 0.1 eV, and their lifetimes, which would smooth peaks and dips, are left out.", "A reflectance is a flat surface's at normal incidence, and the colour is that of its mirror reflection in daylight. They and ε are means over polarisations. The film is free-standing and has that mean ε, and the sunlight is AM1.5G. The sphere is far smaller than the wavelength, and a value for a range is a mean over photon energy.", "The lowest plasmon is taken as the first energy at which ε₁ rises through zero with an ε₂ under 2, or under 5 if that zero is sharp. The strongest peak of energy loss can lie far higher. Over 8 eV ε₁ often grazes zero, so the plasmon can be many eV wide, and another zero could have counted. Its energy hasn't been tested against measurement."], "structure": {"cell": {"a": 5.809, "c": 32.613}, "sites": [["Ca", "6c", 0, 0, 0.1625], ["Ca", "6c", 0, 0, 0.3485], ["Ca", "6c", 0, 0, 0.4461], ["Al", "3a", 0, 0, 0], ["Al", "18h", 0.1674, 0.8326, 0.9288]], "relaxed_in": "r²SCAN", "starting_structure": "a calculated one from the Alexandria database"}, "values": {"unscreened_plasma_energy_of_free_electrons_eV": 3.79, "least_unscreened_plasma_energy_over_polarisations_eV": 2.41, "polarisation_of_plasmon_and_onset": "across c", "lowest_plasmon_eV": 12.11, "interband_onset_eV": null, "reflectance_percent": {"450 nm": 55, "550 nm": 61, "633 nm": 61, "650 nm": 63}, "permittivity_at_633_nm": {"ε1": -7.5, "ε2": 13}, "interband_ε2": {"0.5 eV": 106, "0.75 eV": 58, "1 eV": 38, "1.25 eV": 26, "1.5 eV": 17, "2 eV": 13, "3 eV": 9.1, "5 eV": 4.0}, "plasmonic_quality_−ε1/ε2_at_633_nm": 0.57, "colour_CIELAB": {"L*": 81, "a*": 1, "b*": 3, "C*": 4}, "sunlight_absorbed_by_an_opaque_piece_percent": 32, "daylight_through_a_10_nm_film_percent": 32, "width_of_hyperbolic_range_eV": 0.0, "absorption_of_a_small_sphere_in_water_um2_per_um3": {"400 to 700 nm": 22, "700 to 1350 nm": 4.7}, "mean_interband_ε2_from_800_to_2500_nm": 44}, "ground_state": {"method": "r²SCAN", "program": "dft", "energy_above_hull_meV_per_atom": 94, "magnetic_order": "none"}, "notes_on_the_results": {"notes": ["The free electrons' plasma energy is 3.79 eV (4.3 across c and 2.4 along c). The plasmon is given for light polarised across c, where the crystal conducts best. With the transitions between bands, the lowest plasmon lies at 12.11 eV, where that polarisation's ε₁ rises through zero and ε₂, with the free electrons' part, is 0.13.", "For light polarised across c, the ε₂ of the transitions between bands is already over 1 at 0.3 eV, the lowest energy that is looked at, so no onset is given. A clear window, in which it stays under 1 just above the plasmon, is looked for only where the plasmon lies under 5 eV.", "The absorption of a small sphere of it in water has no strong, clear peak between 0.5 and 5 eV, but rises to 136 μm² per μm³ by 5 eV. The sphere's plasmon needs ε₁ near −3.5 and a small ε₂."]}, "run_times": {"this_property": ["r²SCAN single point with independent-particle optics (13 atoms, 242 k-points, 121-point k-mesh for the optics, 161 bands, k·p interpolation between the k-points): 88 s on 4 vCPUs (AMD EPYC)."]}}